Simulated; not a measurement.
{"title": "an adsorbed AlBr₂ taking Br from the terrace, and leaving as AlBr₃, on RuAl(110) with 4 Br on the cell's terrace", "sort": "a metal adatom's uptake of a ligand, and its desorption", "process": "chemical etching, by neutral molecules or atoms in a vacuum, with no ions, light or solvent", "equation": "*AlBr₂ + *Br → AlBr₃(g)", "notation": "A star marks an atom or group that is bound to the metal, and (g) one molecule in the gas. The adatom is written with every ligand that touches it, whether or not that also touches the terrace.", "surface": "RuAl(110), with one Al adatom as *AlBr₂, and 4 further Br on the terrace in each cell (4.0 per nm²). A learned potential relaxed 240 arrangements, and DFT 3 of the lowest that have just those ligands on the adatom, a further Br near it and a whole terrace. The lowest that kept those ligands and the terrace in DFT is used, and another form may be lower.", "series": [{"series": "A metal's adatom takes a ligand from the terrace and desorbs (the element that it takes: Br; the atoms of that element that it already has: 2; its other ligands, which are O atoms: 0; the atoms of that element on the cell's terrace: 4)", "what_changes": "the metal and its face", "here": "Al on RuAl(110)"}, {"series": "A metal's adatom takes a ligand from the terrace and desorbs (the metal and its face: Al on RuAl(110); the atoms of that element that it already has: 2; its other ligands, which are O atoms: 0; the atoms of that element on the cell's terrace: 4)", "what_changes": "the element that it takes", "here": "Br"}, {"series": "A metal's adatom takes a ligand from the terrace and desorbs (the metal and its face: Al on RuAl(110); the element that it takes: Br; its other ligands, which are O atoms: 0; the atoms of that element on the cell's terrace: 4)", "what_changes": "the atoms of that element that it already has", "here": 2}, {"series": "A metal's adatom takes a ligand from the terrace and desorbs (the metal and its face: Al on RuAl(110); the element that it takes: Br; the atoms of that element that it already has: 2; its other ligands, which are O atoms: 0)", "what_changes": "the atoms of that element on the cell's terrace", "here": 4}], "method": {"slab": "The slab was cut from the bulk crystal, with 4 atomic layers. The lowest 2 are held at the bulk's places. For this record DFT relaxed all but the 32 held atoms of the slab's 71 (Al₃₃Ru₃₂Br₆), in a periodic cell of 11.91 by 10.31 Å at 125° (1.00 nm²) that is 22.5 Å high.", "dft": "Plane-wave PAW DFT, with a cutoff of 510 eV (around which the plane waves fade out), a 3×3 mesh of k-points centred on Γ, Gaussian smearing of 0.2 eV and a dipole correction. Each gas is one molecule in a box, at the same cutoff. Structures were converged on r²SCAN+rVV10's own forces, to 0.03 eV/Å unless a doubt says otherwise, by our optimiser, in which a learned potential only chooses the next point. Each energy is then a single point with a search for lower electronic states, magnetic ones included. The values in rev-vdW-DF2 and RPBE are such single points on r²SCAN+rVV10's structures, and not those methods' own minima or saddles. RPBE has no dispersion term, so can put a state that dispersion binds, as it does a large adsorbed molecule, far too high.", "search": "Paths were searched with the potential PET-MAD (PET-MAD-S 1.6, learned from r²SCAN without spin), with D3(BJ) added. From 6 choices of reacting atoms it relaxed 388 poses with the bonds half made, tried to climb from 26 of them to saddles, and drove the bonds from 40 other starts, and found 56 paths, repeats included. The choices were of these sorts: with Br pulled along the terrace; with Br pulled off the terrace. 6 of the lowest paths were then tried in DFT. The record gives the lowest, preferring those without side reactions. Each saddle has a negative curvature in DFT, and was followed down on both sides. A lower path, or another reaction altogether, may exist. Beside those counts, a second search from 54 new starts, with another learned potential, offered DFT two further paths. Lastly, a learned potential tried 76 hops, turns and uptakes, in search of a lower route, with any minima that the terrace's symmetry or an exchange of like atoms relates taken as one. That gave none.", "zero_point_terms": "They are harmonic, from the vibrations of 9 atoms at and around the reacting bonds, with all the others held.", "warnings": "The optimiser's points go through the program's interface for dynamics, which can warn of a trajectory's energy whenever the search jumps to an unrelated structure. A real change of electronic state at a given structure shows against its single point, and is then listed as a doubt."}, "known_errors": ["This sort of step hasn't been checked against measurements. In a related check of 14 measured bonds of H, O, Cl and I atoms to metals, r²SCAN+rVV10 overbound by a mean 12% (28% in the four with a halogen), where RPBE erred by 5%.", "In 25 such steps whose site and path were searched again, from other seeds and harder, the barrier moved by a mean 0.09 eV (16%). It fell by 0.1 to 0.2 eV in four, and rose by 0.1 to 0.5 eV in six. ", "Energies are electronic ones, extrapolated to no smearing, with no zero-point, thermal or entropy terms and no spin–orbit coupling. They hold for this slab and coverage, and the slab's size wasn't varied for this case.", "The adatom stands for one that a step edge, an ion or earlier etching has supplied, and the cost of making it isn't included. Real metals often etch through a thicker reacted layer, or as dimers and trimers, which weren't calculated."], "doubts": ["Some of these results are doubtful; see the notes after them."], "reacting_bonds": {"mechanism_searched": "The adatom binds one more Br, which may also stay bound to the terrace. The path ends at the adsorbed AlBr₃, if that has a minimum, and the desorption is then given only as an energy.", "bonds_to_form": ["Al65–Br68"], "bonds_free_to_break_or_stay": ["Ru56–Br68", "Ru54–Br68"]}, "outcome": "One saddle was found on the path. The step's largest rise is from the surface before the step to the products apart. At the path's end the new ligand is on 3 terrace atoms.", "values": [{"quantity": "barrier", "definition": "The energy of the saddle less that of the surface before the step.", "eV": {"r²SCAN+rVV10": 0.09, "rev-vdW-DF2": 0.13, "RPBE": 0.2}, "agreement": "The slab's 2 methods with dispersion span 0.04 eV.", "zero_point_term_to_add_eV": {"r²SCAN+rVV10": 0.0}}, {"quantity": "reverse barrier", "definition": "The energy of the saddle less that of the path's end.", "eV": {"r²SCAN+rVV10": 0.05, "rev-vdW-DF2": 0.02, "RPBE": -0.04}, "agreement": "The slab's 2 methods with dispersion span 0.03 eV. RPBE, without dispersion, has the opposite sign to r²SCAN+rVV10.", "zero_point_term_to_add_eV": {"r²SCAN+rVV10": -0.01}}, {"quantity": "largest rise", "definition": "Each method's own largest rise from one state to a later one, between the reactants and the products, among the states that it calculated. In r²SCAN+rVV10 it's from the surface before the step to the products apart.", "eV": {"r²SCAN+rVV10": 2.9, "rev-vdW-DF2": 2.55, "RPBE": 1.04}, "agreement": "The slab's 2 methods with dispersion span 0.35 eV, or 12% of r²SCAN+rVV10's value.", "zero_point_term_to_add_eV": {"r²SCAN+rVV10": -0.02}}, {"quantity": "reaction energy", "definition": "The energy of the products apart less that of the surface before the step. It's negative where the step releases energy. The surface after is the lowest of 6 relaxed forms.", "eV": {"r²SCAN+rVV10": 2.9, "rev-vdW-DF2": 2.55, "RPBE": 1.04}, "agreement": "The slab's 2 methods with dispersion agree on the sign, and span 0.35 eV, or 12% of r²SCAN+rVV10's value. RPBE, without dispersion, has the same sign as r²SCAN+rVV10.", "zero_point_term_to_add_eV": {"r²SCAN+rVV10": -0.02}}, {"quantity": "reaction energy before anything leaves", "definition": "The energy of the path's end less that of the surface before the step. The path's end may not be the adsorbed product's lowest form.", "eV": {"r²SCAN+rVV10": 0.04, "rev-vdW-DF2": 0.11, "RPBE": 0.23}, "agreement": "The slab's 2 methods with dispersion agree on the sign, and span 0.07 eV. RPBE, without dispersion, has the same sign as r²SCAN+rVV10.", "zero_point_term_to_add_eV": {"r²SCAN+rVV10": 0.0}}, {"quantity": "desorption energy of what leaves", "definition": "The energy of the products apart less that of the path's end. It includes the surface's relaxation afterwards, and no barrier to it was searched for. The path's end may not be the adsorbed product's lowest form.", "eV": {"r²SCAN+rVV10": 2.86, "rev-vdW-DF2": 2.44, "RPBE": 0.8}, "agreement": "The slab's 2 methods with dispersion agree on the sign, and span 0.42 eV, or 15% of r²SCAN+rVV10's value. RPBE, without dispersion, has the same sign as r²SCAN+rVV10.", "zero_point_term_to_add_eV": {"r²SCAN+rVV10": -0.02}}, {"quantity": "reaction energy to the lowest adsorbed product found", "definition": "The energy of the lowest adsorbed product of a separate search, to which no path was calculated, less that of the surface before the step. In it the adatom is on 3 terrace atoms, and has Br at 2.33 Å (on 1 terrace atom), Br at 2.37 Å (on 1 terrace atom) and Br at 2.42 Å (on 1 terrace atom).", "eV": {"r²SCAN+rVV10": -0.01, "rev-vdW-DF2": -0.08, "RPBE": -0.04}, "agreement": "The slab's 2 methods with dispersion agree on the sign, and span 0.07 eV."}, {"quantity": "desorption energy from the lowest adsorbed product found", "definition": "The energy of the products apart less that of this adsorbed product. No barrier to it was searched for.", "eV": {"r²SCAN+rVV10": 2.91, "rev-vdW-DF2": 2.63, "RPBE": 1.08}, "agreement": "The slab's 2 methods with dispersion agree on the sign, and span 0.28 eV, or 10% of r²SCAN+rVV10's value. RPBE, without dispersion, has the same sign as r²SCAN+rVV10."}], "rate_constants": {"about": "log₁₀ of rates in s⁻¹ over one saddle at one site, by harmonic transition-state theory. Each takes its method's energies, and r²SCAN+rVV10's quantum vibrations of the atoms that the zero-point terms cover, with those under 50 cm⁻¹ raised to that. The spread is that of the methods with dispersion. It isn't the whole error, since tunnelling, other paths, anharmonic motion and the other atoms' entropy are left out. None is given where a barrier is too low for the theory, or from a molecule that the method binds by under 3kT. They haven't been checked against measurements, and aren't rates of growth or etching.", "tables": [{"of": "From the surface before the step over the saddle. The products lie above this saddle, so the whole step can be far slower.", "rates": [{"celsius": 25, "log10_per_second": {"r²SCAN+rVV10": 10.8, "rev-vdW-DF2": 10.2, "RPBE": 9.0}, "spread_in_decades": 0.6}, {"celsius": 250, "log10_per_second": {"r²SCAN+rVV10": 11.5, "rev-vdW-DF2": 11.1, "RPBE": 10.4}, "spread_in_decades": 0.4}, {"celsius": 600, "log10_per_second": {"r²SCAN+rVV10": 11.8, "rev-vdW-DF2": 11.6, "RPBE": 11.2}, "spread_in_decades": 0.2}]}, {"of": "Backwards from the path's end over the saddle.", "rates": [{"celsius": 25, "log10_per_second": {"r²SCAN+rVV10": 11.6, "rev-vdW-DF2": null, "RPBE": null}}, {"celsius": 250, "log10_per_second": {"r²SCAN+rVV10": 11.9, "rev-vdW-DF2": null, "RPBE": null}}, {"celsius": 600, "log10_per_second": {"r²SCAN+rVV10": 12.1, "rev-vdW-DF2": null, "RPBE": null}}]}]}, "notes": ["In the surface after the step the other adsorbed Br atoms are in the lowest arrangement that was relaxed for this record, so the energies to the gas include their rearranging.", "In rev-vdW-DF2 the atoms' moments differ much from r²SCAN+rVV10's in the surface before the step, the saddle, the path's end and the surface after the step.", "In RPBE the atoms' moments differ much from r²SCAN+rVV10's in the surface before the step, the saddle, the path's end and the surface after the step."], "states": {"about": "All of these are r²SCAN+rVV10's, unless a key names another method. An atom's number is its place in the cell, and a bonded neighbour is any atom within about 1.3 times the sum of the covalent radii, which at a saddle can be a mere contact. Energies count from the surface before the step, with any arriving gas far away. An imaginary wavenumber is from DFT's curvature along a direction that the optimiser's model gave, so its size is a lower limit. Atoms' moments are Hirshfeld's. Where a molecule has no bound empty level, its LUMO is a state of its box. A d band's centre is taken from 10 eV below the Fermi level to 5 eV above. The dipole is the whole cell's, and is positive where its positive end is on top.", "in_order": [{"state": "the surface before the step", "is": "a minimum", "energy_eV": 0.0, "lengths_Å": {"Al65–Br68": 3.21, "Ru56–Br68": 2.61, "Ru54–Br68": 2.61}, "bonded_neighbours_Å": {"Ru54": "Al59 2.57, Al60 2.61, Al57 2.61, Al62 2.64, Al46 2.69, Al44 2.71, Br68 2.61, Br69 2.62, Ru56 2.91, Ru52 3.06, Ru39 3.08, Ru38 3.11", "Ru56": "Al59 2.56, Al64 2.58, Al61 2.62, Al62 2.66, Al46 2.70, Al48 2.72, Br70 2.61, Br68 2.61, Ru54 2.91, Ru50 3.05, Ru40 3.10, Ru33 3.12", "Al65": "Br66 2.27, Br67 2.41, Ru49 2.42, Ru55 2.61, Al62 2.85, Al63 2.97", "Br68": "Al62 2.58, Ru56 2.61, Ru54 2.61"}, "bader_charges_e": {"Ru54": -1.34, "Ru56": -1.34, "Al65": 2.03, "Br68": -0.53}, "moments_muB": {"cell": 1.79, "Ru54": -0.01, "Ru56": -0.02, "Al65": 0.0, "Br68": 0.0}, "work_function_eV": 5.12, "d_band_centres_from_the_fermi_level_eV": {"Ru54": -1.49, "Ru56": -1.5}, "cell's_moment_by_method_muB": {"r²SCAN+rVV10": 1.8, "rev-vdW-DF2": 0.0, "RPBE": 0.0}, "dipole_e_Å": -0.15}, {"state": "the path's start", "is": "a minimum", "energy_eV": 0.0, "lengths_Å": {"Al65–Br68": 3.14, "Ru56–Br68": 2.62, "Ru54–Br68": 2.62}}, {"state": "the saddle", "is": "a saddle", "energy_eV": 0.09, "lengths_Å": {"Al65–Br68": 2.74, "Ru56–Br68": 2.7, "Ru54–Br68": 2.69}, "angles_deg": {"Ru56–Br68–Al65": 107, "Ru54–Br68–Al65": 108}, "imaginary_wavenumber_per_cm": 47, "bonded_neighbours_Å": {"Ru54": "Al59 2.56, Al60 2.60, Al62 2.61, Al57 2.64, Al46 2.69, Al44 2.71, Br69 2.61, Br68 2.69, Ru56 2.90, Ru52 3.07, Ru39 3.09, Ru38 3.12", "Ru56": "Al59 2.56, Al64 2.59, Al62 2.62, Al61 2.63, Al46 2.70, Al48 2.71, Br70 2.60, Br68 2.70, Ru54 2.90, Ru50 3.06, Ru33 3.11, Ru40 3.12", "Al65": "Br66 2.29, Br67 2.34, Br68 2.74, Ru49 2.47, Ru55 2.52, Al62 2.66", "Br68": "Al62 2.66, Al65 2.74, Ru54 2.69, Ru56 2.70"}, "bader_charges_e": {"Ru54": -1.38, "Ru56": -1.36, "Al65": 2.06, "Br68": -0.6}, "moments_muB": {"cell": 2.11, "Ru54": 0.09, "Ru56": 0.09, "Al65": 0.0, "Br68": 0.01}, "work_function_eV": 4.82, "dipole_e_Å": 0.01}, {"state": "the path's end", "is": "a minimum", "energy_eV": 0.04, "lengths_Å": {"Al65–Br68": 2.55, "Ru56–Br68": 2.79, "Ru54–Br68": 2.79}, "bonded_neighbours_Å": {"Ru54": "Al59 2.56, Al60 2.60, Al62 2.60, Al57 2.65, Al46 2.68, Al44 2.70, Br69 2.62, Br68 2.79, Ru56 2.90, Ru52 3.05, Ru39 3.09, Ru38 3.12", "Ru56": "Al59 2.56, Al64 2.59, Al62 2.60, Al61 2.65, Al46 2.69, Al48 2.70, Br70 2.61, Br68 2.79, Ru54 2.90, Ru50 3.05, Ru33 3.09, Ru40 3.12", "Al65": "Br66 2.32, Br67 2.32, Br68 2.55, Ru55 2.50, Ru49 2.50, Al62 2.61", "Br68": "Al65 2.55, Al62 2.77, Ru56 2.79, Ru54 2.79"}, "bader_charges_e": {"Ru54": -1.4, "Ru56": -1.4, "Al65": 2.07, "Br68": -0.65}, "moments_muB": {"cell": 2.46, "Ru54": 0.3, "Ru56": 0.29, "Al65": 0.0, "Br68": 0.03}, "work_function_eV": 4.66, "dipole_e_Å": 0.1, "other_bonds_since_the_reactants": "Ru49–Br66 formed"}, {"state": "the surface after the step", "is": "a minimum", "bonded_neighbours_Å": {"Ru54": "Br70 2.54, Al60 2.58, Al57 2.58, Al62 2.59, Al59 2.59, Al46 2.62, Al44 2.66, Ru52 2.92, Ru56 3.00, Ru39 3.04, Ru38 3.04", "Ru56": "Br70 2.54, Al64 2.58, Al61 2.58, Al62 2.59, Al59 2.59, Al46 2.62, Al48 2.66, Ru50 2.92, Ru54 3.00, Ru33 3.04, Ru40 3.04"}, "bader_charges_e": {"Ru54": -1.62, "Ru56": -1.62}, "moments_muB": {"cell": -0.09, "Ru54": -0.19, "Ru56": -0.19}, "work_function_eV": 4.91, "cell's_moment_by_method_muB": {"r²SCAN+rVV10": 0.1, "rev-vdW-DF2": 0.0, "RPBE": 0.0}, "dipole_e_Å": -0.04}, {"state": "the leaving gas", "is": "a molecule of AlBr₃", "lengths_Å": {"Al65–Br68": 2.22}, "bonded_neighbours_Å": {"Al65": "Br67 2.22, Br66 2.22, Br68 2.22", "Br68": "Al65 2.22"}, "bader_charges_e": {"Al65": 2.34, "Br68": -0.78}, "homo_lumo_gap_eV": {"r²SCAN+rVV10": 5.58}}]}, "structures": {"about": "Positions in Å of the reacting groups and the atoms that hold them, with the vacuum along +z. The minima and saddles are r²SCAN+rVV10's. The slab is periodic in its plane, so two bonded atoms may be printed a cell apart.", "the path's start": "Ru49 3.11 4.20 12.27; Ru54 0.04 0.04 12.48; Ru55 -0.07 4.22 12.41; Ru56 2.94 -0.02 12.50; Al62 1.51 2.20 12.19; Al63 1.52 6.27 12.24; Al65 1.76 4.09 14.28; Br66 2.94 4.35 16.20; Br67 -0.56 4.09 14.97; Br68 1.50 0.96 14.45", "the saddle": "Ru49 3.09 4.19 12.35; Ru54 0.04 0.04 12.48; Ru55 -0.09 4.21 12.42; Ru56 2.94 0.02 12.49; Al62 1.50 2.18 12.11; Al63 1.50 6.25 12.25; Al65 1.57 3.76 14.26; Br66 3.36 4.24 15.59; Br67 -0.59 4.17 15.07; Br68 1.48 1.04 14.52", "the path's end": "Ru49 3.07 4.19 12.42; Ru54 0.04 0.04 12.47; Ru55 -0.09 4.19 12.42; Ru56 2.94 0.05 12.47; Al62 1.49 2.17 12.08; Al63 1.49 6.26 12.25; Al65 1.49 3.59 14.26; Br66 3.52 4.26 15.15; Br67 -0.55 4.26 15.14; Br68 1.49 1.07 14.62"}, "notes_on_the_results": {"doubts": ["In r²SCAN+rVV10 this slab is slightly lower with weak magnetic moments, which may be an artefact of the functional.", "The program warned of the electronic state or energy of the path's end (unconfirmed state)."]}, "run_times": ["search for an adatom's site with the learned potential PET-MAD and D3(BJ), 2 runs (71 atoms): 470 to 527 s each on 16 vCPUs (AMD EPYC).", "r²SCAN+rVV10 relaxation, with the learned potential PET-MAD choosing the steps, 13 runs (67 to 71 atoms): 119 to 3,025 s each on 16 vCPUs (AMD EPYC, AMD EPYC 9755, Intel Xeon).", "r²SCAN+rVV10 single point, with a search for lower electronic states, 16 runs (67 to 71 atoms): 638 to 2,859 s each on 16 vCPUs (AMD EPYC, AMD EPYC 9755, Intel Xeon).", "r²SCAN+rVV10 relaxations of a molecule in the DFT code, from several shapes and spins (4 atoms): 54 s on 8 vCPUs (AMD EPYC).", "starts for a second search with the learned potential PET-MAD and D3(BJ), 2 runs (71 atoms): 155 to 168 s each on 8 vCPUs (AMD EPYC).", "searches for saddles and their ends with a learned potential, and not DFT, 7 runs (71 atoms): 3 to 33 s each on one shared H100.", "single points on a second search's paths with the learned potential PET-MAD and D3(BJ), 2 runs (71 atoms): 59 to 70 s each on 4 vCPUs (AMD EPYC).", "search for the step's paths with the learned potential PET-MAD and D3(BJ), 2 runs (71 atoms): 423 to 1,413 s each on 16 vCPUs (AMD EPYC, Intel Xeon).", "r²SCAN+rVV10 search for saddles and their ends in the DFT code, with the learned potential PET-MAD choosing the steps (71 atoms): 4,664 s on 16 vCPUs (AMD EPYC).", "relaxations with the learned potential PET-MAD and D3(BJ) (67 atoms): 742 s on 8 vCPUs (AMD EPYC).", "r²SCAN+rVV10 relaxation of a molecule in the DFT code, with the learned potential PET-MAD choosing the steps, 2 runs (4 atoms): 15 to 17 s each on 8 vCPUs (AMD EPYC).", "r²SCAN+rVV10 single point of a molecule in the DFT code, with a search for lower electronic states, 2 runs (4 atoms): 28 to 41 s each on 8 vCPUs (Intel Xeon).", "rev-vdW-DF2 single point of a molecule in the DFT code, with a search for lower electronic states (4 atoms): 17 s on 8 vCPUs (AMD EPYC).", "RPBE single point of a molecule in the DFT code, with a search for lower electronic states (4 atoms): 8 s on 8 vCPUs (AMD EPYC).", "rev-vdW-DF2 single point, with a search for lower electronic states, 2 runs (71 atoms): 163 to 252 s each on 16 vCPUs (AMD EPYC, Intel Xeon).", "RPBE single point, with a search for lower electronic states, 2 runs (71 atoms): 169 to 228 s each on 16 vCPUs (AMD EPYC, Intel Xeon).", "rev-vdW-DF2 single points on 3 structures in the DFT code, with a search for lower electronic states (71 atoms): 557 s on 16 vCPUs (AMD EPYC).", "RPBE single points on 3 structures in the DFT code, with a search for lower electronic states (71 atoms): 1,143 s on 16 vCPUs (Intel Xeon).", "r²SCAN+rVV10 force constants by finite differences in the DFT code, 4 runs (67 to 71 atoms): 2,090 to 4,905 s each on 16 vCPUs (AMD EPYC, Intel Xeon).", "r²SCAN+rVV10 force constants by finite differences in the DFT code (4 atoms): 48 s on 8 vCPUs (AMD EPYC).", "relaxations with a learned potential, and not DFT (71 atoms): 1 s on one shared H100."]}